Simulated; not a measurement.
{"formula": "TlInS2", "space_group": "P6_3/mmc", "property": "Seebeck coefficient against doping and temperature", "of": {"carriers": "electrons"}, "method": {"name": "Boltzmann equation at a constant relaxation time, on r²SCAN's bands with spin–orbit coupling", "program": "The DFT code and BoltzTraP2 26.3.1", "known_error": "In our tests on 18 doped crystals with gaps under 1 eV in r²SCAN, it missed 76 measured coefficients by 24 μV/K in the median, and nine in ten by under 100. Our checks add no k-points between the lines that a note describes, so a value can occasionally be off by several times what they show, above all where many bands cross near an edge, as in a supercell."}, "notes": ["The undoped values hang on the gap, and the coefficient above all on the assumption that electrons and holes have the same relaxation time. At 300 K they hold only for a perfect crystal, since a real one's defects can outnumber so few carriers.", "Each mass is that of one parabolic band with as many electrons and the same conductivity or Seebeck coefficient. Those are of the electrons alone, and count the undoped crystal's own among them.", "The values without an axis are for grains of all orientations side by side.", "While one sign of carrier conducts, the coefficient depends on how the relaxation time changes with energy, and not on its length. The second set of values has scattering in proportion to the density of states, which in doped crystals missed measurements by more, nearly always falling short, and sometimes had the wrong sign.", "Doping only moves the Fermi level in the static crystal's bands, which is crude at 10²¹ per cm³. Phonon drag and polarons are left out, and whether the crystal can be so doped or so heated isn't calculated.", "The remaining notes are on the crystal's structure and ground state.", "The measured crystal that matches it was made under high pressure, and may be only metastable at normal pressure.", "With spin–orbit coupling a gap in r²SCAN is usually too narrow, so it needn't be nearer the real one than the gap without."], "caution": "Some of these results are doubtful; see the notes after them.", "values": {"net_doping_per_cm3": [1e+18, 1e+19, 1e+20, 1e+21], "seebeck_coefficient_microvolt_per_K": {"300 K": [-416, -224, -74, null], "600 K": [-437, -308, -131, null], "900 K": [-116, -309, -175, null]}, "seebeck_coefficient_with_scattering_by_density_of_states_microvolt_per_K": {"300 K": [-370, -181, -45, null], "600 K": [-422, -260, -89, null], "900 K": [-222, -282, -126, null]}, "seebeck_coefficient_by_axis_microvolt_per_K": {"a": {"300 K": [-417, -225, -77, null], "600 K": [-488, -314, -139, null], "900 K": [-323, -349, -184, null]}, "c": {"300 K": [-412, -220, -66, null], "600 K": [-322, -292, -109, null], "900 K": [153, -207, -145, null]}}, "conductivity_over_relaxation_time_1e18_per_ohm_m_s": {"300 K": [0.08, 0.8, 7.6, null], "600 K": [0.086, 0.76, 7.2, null], "900 K": [0.36, 0.8, 6.8, null]}, "conductivity_over_relaxation_time_by_axis_1e18_per_ohm_m_s": {"a": {"300 K": [0.085, 0.84, 8.2, null], "600 K": [0.089, 0.82, 8.0, null], "900 K": [0.31, 0.87, 7.8, null]}, "c": {"300 K": [0.072, 0.71, 6.3, null], "600 K": [0.079, 0.64, 5.6, null], "900 K": [0.47, 0.67, 4.8, null]}}, "undoped_seebeck_coefficient_microvolt_per_K": {"300 K": null, "600 K": -53, "900 K": -48}, "undoped_seebeck_coefficient_with_scattering_by_density_of_states_microvolt_per_K": {"300 K": -482, "600 K": -252, "900 K": -181}, "undoped_seebeck_coefficient_by_axis_microvolt_per_K": {"a": {"300 K": -764, "600 K": -407, "900 K": -290}, "c": {"300 K": 493, "600 K": 275, "900 K": 214}}, "undoped_conductivity_over_relaxation_time_1e18_per_ohm_m_s": {"300 K": 8.7e-05, "600 K": 0.037, "900 K": 0.35}, "undoped_conductivity_over_relaxation_time_by_axis_1e18_per_ohm_m_s": {"a": {"300 K": 5.7e-05, "600 K": 0.027, "900 K": 0.27}, "c": {"300 K": 0.00015, "600 K": 0.058, "900 K": 0.5}}, "undoped_carriers_of_each_sign_per_cm3": {"300 K": 580000000000000.0, "600 K": 2.7e+17, "900 K": 2.8e+18}, "fermi_level_above_the_conduction_band_bottom_eV": {"300 K": [-0.06, 0.01, 0.13, null], "600 K": [-0.17, -0.05, 0.12, null], "900 K": [-0.22, -0.12, 0.09, null]}, "conductivity_mass_in_electron_masses": {"300 K": [0.35, 0.35, 0.37, null], "600 K": [0.37, 0.37, 0.39, null], "900 K": [0.39, 0.39, 0.41, null]}, "seebeck_mass_in_electron_masses": {"300 K": [0.55, 0.55, 0.55, null], "600 K": [0.55, 0.55, 0.55, null], "900 K": [0.55, 0.55, 0.55, null]}, "highest_power_factor_over_relaxation_time_1e10_W_per_m_K2_s": {"300 K": 4.8, "600 K": 12, "900 K": 27}, "doping_at_that_power_factor_per_cm3": {"300 K": 4e+19, "600 K": 8e+19, "900 K": 9e+20}, "seebeck_coefficient_at_that_power_factor_microvolt_per_K": {"300 K": -131, "600 K": -144, "900 K": -76}, "with_a_coefficient_of_at_least_100_microvolt_per_K": {"highest_power_factor_over_relaxation_time_1e10_W_per_m_K2_s": {"900 K": 21}, "doping_at_that_power_factor_per_cm3": {"900 K": 2e+20}, "seebeck_coefficient_at_that_power_factor_microvolt_per_K": {"900 K": -145}}, "gap_of_these_bands_eV": 0.53}, "structure": {"cell": {"a": 3.862, "c": 14.964}, "sites": [["Tl", "2c", "1/3", "2/3", 0.25], ["In", "2a", 0, 0, 0], ["S", "4f", "1/3", "2/3", 0.5961]], "relaxed_in": "r²SCAN", "starting_structure": "a measured one from the Crystallography Open Database"}, "ground_state": {"method": "r²SCAN", "program": "dft", "energy_above_hull_meV_per_atom": 0, "magnetic_order": "none"}, "notes_on_the_results": {"notes": ["The undoped crystal's own electrons and holes change the coefficient by 10 μV/K or more up to 10¹⁸ per cm³ at 600 K and up to 10¹⁹ at 900 K, and the second set's often at heavier doping and lower temperature too. Those values hang on the gap, and on giving electrons and holes the same relaxation time. r²SCAN usually makes a gap too narrow. HSE06 gives these bands a gap of 0.82 eV.", "The bands have a gap of 0.53 eV, against a gap of 0.67 eV without spin–orbit coupling.", "The sums count the calculated bands' states within 1.2 eV of the band edges, with BoltzTraP2's limit on the Fermi function's argument (fd._FD_XMAX) set to 60. For the second set, our script finds the mean squared velocity at each energy in bins of 0.005 meV, on up to eight randomly shifted k-meshes.", "BoltzTraP2 interpolated the bands from 233 k-points that symmetry leaves distinct, and misses further points near the edges by about 1 meV. The crystal's lattice planes lie up to 15.0 Å apart, so each k-point near a band edge was put on a line of 12 across the zone, at right angles to those planes. As a check, the sums were repeated with lines of half as many, and with a Fourier series that is smoother from one line to the next, each time with other random shifts. That changes the given tables of Seebeck coefficients and conductivities by 3% or less, with a coefficient's size taken as at least 86 μV/K and at most 500. Any that it changes by over 5%, or doesn't give, is null, as is an axis's coefficient wherever its conductivity is. So is any mass or power factor that rests on one, or itself changes by over 10%, or whose best doping isn't settled.", "A Seebeck coefficient is also null where the Fermi level would lie over 0.5 eV beyond the gap, which wasn't calculated.", "The highest power factor is sought among the dopings of 10¹⁷ to 10²¹ per cm³ that give the coefficient the carriers' own sign, and leave the Fermi level within 0.5 eV of the gap. At 900 K it is still rising at one of those limits. At 900 K its coefficient is under 100 μV/K in size, so the carriers' own conduction of heat would leave a poor thermoelectric.", "The remaining notes are on the crystal's structure and ground state.", "Without spin–orbit coupling, a narrow gap in r²SCAN of a compound of Sb, Te, Hg or Tl can be too wide as well as too narrow."]}, "run_times": {"this_property": ["r²SCAN+SOC single point with band energies, 3 runs (8 atoms, 128 k-points): from 5 s (bands at 28 k-points) to 7 s (bands at 69 k-points) on 16 vCPUs (AMD EPYC), summing to 18 s.", "r²SCAN+SOC single point with band energies (8 atoms, 128 k-points, bands at 152 k-points): 2.3 min on 4 vCPUs (Intel Xeon).", "BoltzTraP2, band interpolation and Boltzmann transport, 3 runs (8 atoms, 7 bands): from 7 s to 9 s (both of those: 233 irreducible k-points) on 4 vCPUs (AMD EPYC), summing to 23 s.", "Together these used 16 vCPU-minutes."]}}